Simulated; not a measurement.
{"title": "Diffusion of Os through MoP, by Mo vacancies", "series": ["Guests in MoP, on the Mo site", "Os in conducting borides, oxides and phosphides, on a metal's site"], "method": "Plane-wave PAW DFT in our DFT code, in a neutral periodic cell of the ideal crystal, of fixed size, at 0 K, with no zero-point energy or spin–orbit coupling. The learned potentials PET-MAD-S 1.6 and PET-OMat-S 1.0 proposed starting structures, and give none of the values. r²SCAN relaxed them with quicker settings: a 2×2×2 k-mesh, a smearing of 0.2 eV, coarser grids, larger cores for a host's late metals, and plane waves that fade out around 390 eV. r²SCAN's energies are single points at those structures, on a 5×5×5 mesh (interpolated from a coarser one) with that cutoff at 570 eV and a search for lower electronic and magnetic states, and are extrapolated from a smearing of 0.1 eV to none. PBEsol, RPBE and optB86b-vdW gave single points on the coarse mesh, with spin only where r²SCAN has moments and with those structures stretched to each one's own lattice, and take r²SCAN's correction for the mesh.", "search": "As the barrier was high, each potential led a search of its own. In the one that is kept, the potential found 10 forms and tried 128 paths between them. Over both, r²SCAN made 33 relaxations, screened the saddles that could matter by single points, and made 23 climbing-image elastic bands, from bent starts. No saddle's vibrations were calculated. The search allows one vacancy, within 5.8 Å of the guest, and at most one host atom on a wrong site, so it leaves out clusters of vacancies. This is diffusion through the perfect lattice, while in a real film grain boundaries are often much faster.", "definitions": "The migration barrier is the highest saddle of the lowest path found on which the guest can travel without end, over the defect's lowest form. The pair has to travel as a whole, so the vacancy must also get round the guest, or leave it and come back. A binding energy is positive where the two attract. The activation energies are the highest saddle over the lone guest on its site, with and without the cost of making the vacancy, and hold at low temperature while few guests are paired. But where a vacancy costs less than the binding energy, most guests on these sites are paired in equilibrium, so the one with equilibrium vacancies counts from the pair, and equals the migration barrier. Clusters aren't allowed for. A guest that prefers another sort of site has to pay that difference too. A removed host atom goes to a reservoir at either of two limits. Each is where the host meets that pure element (body-centred cubic Mo; black P) or, if that comes first, where the other element's vacancies cost nothing. Each method has its own limits, which are named as in r²SCAN. These are outer bounds, which ignore antisites, the host's other compounds and any that the guest would form. A relaxation volume is by how much the defect would swell the crystal at a fixed shape (which the bulk modulus also assumes), and directions are on the conventional cell's three axes.", "known_errors": "Against measurements, the main method's activation energies with equilibrium vacancies, taken at a pure element's chemical potential or midway between the two and not at these records' narrower limits, were 51% off on average (2.25 eV, and at worst 101% too high, for Mo in MoSi₂) for 10 cases in TiC, ZrC, NbC, NiAl, MoSi₂, TiSi₂, CoSi₂ and TiN, and 9 were too high. That misses our mark for the values. The other functionals erred alike. The cell's size and the search's limits explain a part. The rest, which wasn't tested, is probably that real samples are off stoichiometry, and diffuse by clusters of defects or along boundaries. So diffusion in a real film may be many decades faster. The barrier wasn't checked apart from the other terms. In tests, a final mesh 1.6 times as dense moved 9 barriers by 0.01 eV on average (0.4% of their size, and 0.03 eV at most), and 21 vacancies' formation energies by 0.03 eV on average (1.4% of their size, and 0.13 eV at most). Cells of twice the size moved 14 barriers by 0.09 eV on average (3.0% of their size, and 0.39 eV at most), and 12 vacancies' formation energies by 0.07 eV on average (2.3% of their size, and 0.29 eV at most). VASP in our DFT code's place moved 7 barriers by 0.01 eV on average (0.3% of their size, and 0.02 eV at most), and 4 vacancies' formation energies by 0.01 eV on average (0.3% of their size, and 0.02 eV at most). The search can miss a lower path or form. Of 53 routes that a test searched again, twice as hard and with other potentials, 4 ended with a saddle or a resting form over 0.1 eV lower, and 2 with one that much higher, by up to 23% of the barrier. Binding energies are less sure in proportion. The denser mesh moved 7 of them by 0.03 eV on average (9% of their size, and 0.06 eV at most), and the larger cells moved 10 by 0.04 eV (10%, and 0.14 eV at most).", "host": {"name": "MoP", "structure": "WC type", "space_group": "P-6m2 (187)", "r²SCAN lattice constants, Å": [3.236, 3.236, 3.181], "r²SCAN bulk modulus, GPa": 233, "supercell": "128 sites, at least 12.73 Å from their images", "formation energy, eV per atom": {"r²SCAN": -0.71, "PBEsol": -0.76, "RPBE": -0.63, "optB86b-vdW": -0.69}, "r²SCAN mean Bader charges, e": {"Mo": 0.81, "P": -0.81}, "r²SCAN chemical potentials, in eV from the pure elements'": {"Mo-rich": {"Mo": 0.0, "P": -1.41}, "P-rich": {"Mo": -1.41, "P": 0.0}}}, "values": {"migration barrier, eV": {"r²SCAN": 3.98, "PBEsol": 4.09, "RPBE": 3.79, "optB86b-vdW": 3.93}, "vacancy's formation energy, eV": {"against pure Mo": {"r²SCAN": 2.31, "PBEsol": 2.41, "RPBE": 2.08, "optB86b-vdW": 2.24}, "Mo-rich": {"r²SCAN": 2.31, "PBEsol": 2.41, "RPBE": 2.08, "optB86b-vdW": 2.24}, "P-rich": {"r²SCAN": 0.9, "PBEsol": 0.88, "RPBE": 0.82, "optB86b-vdW": 0.87}}, "activation energy with equilibrium vacancies, eV": {"Mo-rich": {"r²SCAN": 6.06, "PBEsol": 6.28, "RPBE": 5.65, "optB86b-vdW": 5.95}, "P-rich": {"r²SCAN": 4.65, "PBEsol": 4.76, "RPBE": 4.4, "optB86b-vdW": 4.58}}, "binding energy of the lowest pair, eV": {"r²SCAN": 0.23, "PBEsol": 0.22, "RPBE": 0.22, "optB86b-vdW": 0.22}, "activation energy at a fixed concentration of vacancies, eV": {"r²SCAN": 3.75, "PBEsol": 3.87, "RPBE": 3.57, "optB86b-vdW": 3.71}, "r²SCAN binding energy of a pair 5.6 Å apart, partly with the quicker settings, eV": 0.06, "the path's highest hop that moves the guest": {"in which": "the guest moves 1.67 Å", "its top over the lowest pair, eV": {"r²SCAN": 3.13, "PBEsol": 3.0, "RPBE": 2.82, "optB86b-vdW": 2.89}}, "directions": "That barrier is for travel within the (0 0 1) plane or any equivalent. A vacancy that goes further than 5.8 Å from the guest wasn't tried, and might open more directions at that barrier.", "migration barrier in all three dimensions (an upper bound), eV": {"r²SCAN": 5.54, "PBEsol": 5.86, "RPBE": 5.26, "optB86b-vdW": 5.61}, "agreement": "r²SCAN, PBEsol, RPBE and optB86b-vdW put the migration barrier from 3.79 to 4.09 eV, a spread of 8% of r²SCAN's value."}, "rates": {"about": "Each is log₁₀ of a rate in s⁻¹, as ν exp(−E/kT) with that functional's energy. ν is 8.2 THz, the frequency in a sine-shaped well of the limiting hop's r²SCAN height, length and mass. That leaves out the entropy and the number of equivalent hops, which can add two or more decades, and an error of 0.1 eV is 0.75 decades at 400 °C.", "one pair's passages over the highest saddle": {"100 °C": {"r²SCAN": -40.9, "PBEsol": -42.4, "RPBE": -38.3, "optB86b-vdW": -40.2}, "400 °C": {"r²SCAN": -16.9, "PBEsol": -17.7, "RPBE": -15.5, "optB86b-vdW": -16.5}, "800 °C": {"r²SCAN": -5.8, "PBEsol": -6.3, "RPBE": -4.9, "optB86b-vdW": -5.5}}}, "the lowest form, in r²SCAN": {"form": "The guest is on a site of Mo, 0.01 Å from its centre. Empty site: Mo (3.2 Å from the guest).", "guest's nearest atoms' distances, Å": {"P": [2.45, 2.45, 2.46, 2.46, 2.46, 2.46], "Mo": [3.14, 3.14]}, "guest's Bader charge, e": -0.03, "guest's Bader volume, Å³": 17.0, "guest's moment, μB": 0.0, "relaxation volume, Å³": -4.6, "atoms around the guest (x y z from it, Å)": "P 0.01 1.87 1.58; P 0.01 1.87 -1.58; P -1.63 -0.93 1.58; P -1.63 -0.93 -1.58; P 1.67 -0.91 1.56; P 1.67 -0.91 -1.56; Mo 0.00 0.00 3.14; Mo 0.00 0.00 -3.14; Mo 1.61 -2.78 0.00; Mo 1.61 2.80 0.00; Mo -1.63 -2.79 0.00; Mo -1.62 2.80 0.00; Mo -3.26 0.01 0.00"}, "the highest saddle, in r²SCAN": {"on a hop in which": "an atom of Mo moves 1.71 Å", "that atom's nearest atoms' distances, Å": {"P": [2.28, 2.29, 2.57, 2.57, 2.84, 2.84], "Mo": [2.67]}, "guest's nearest atoms' distances, Å": {"P": [2.44, 2.44, 2.45, 2.45, 2.46, 2.46], "Mo": [3.14, 3.14]}, "guest's Bader charge, e": -0.02, "guest's Bader volume, Å³": 16.9, "guest's moment, μB": 0.0, "relaxation volume, Å³": 1.3, "atoms around the guest (x y z from it, Å)": "P -1.64 -0.97 1.52; P -1.64 -0.97 -1.52; P 1.63 -0.94 -1.57; P 1.64 -0.94 1.57; P 0.04 1.88 1.59; P 0.04 1.88 -1.59; Mo 0.01 -0.01 3.14; Mo 0.01 -0.01 -3.14; Mo -3.21 0.18 0.00; Mo -1.57 2.84 0.00; Mo 1.65 -2.80 0.00; Mo 3.26 0.01 0.00; Mo 1.67 2.81 0.00"}, "path": {"about": "Energies here are r²SCAN's with the quicker settings, over form A, which is the lowest with the final ones. These hops can be repeated without end, and each round advances the guest by 2.8 Å along [1 2 0] on average.", "forms": {"A": {"energy, eV": 0.0, "form": "The guest is on a site of Mo, 0.01 Å from its centre. Empty site: Mo (3.2 Å from the guest)."}, "B": {"energy, eV": 3.5, "form": "The guest is on a site of Mo, 0.3 Å from its centre. Empty or shared sites: Mo (3.5 Å from the guest), Mo (3.5 Å from the guest). An atom of Mo (2.7 Å from the guest) lies off the sites, 2.29 Å from an atom of P."}, "C": {"energy, eV": 2.93, "form": "The guest lies off the sites, 1.67 Å from the nearest. Empty sites: Mo (1.7 Å from the guest), Mo (1.7 Å from the guest)."}, "D": {"energy, eV": 3.66, "form": "The guest is on a site of Mo, 0.03 Å from its centre. Empty or shared sites: Mo (3.3 Å from the guest), Mo (5.6 Å from the guest). An atom of Mo (4.0 Å from the guest) lies off the sites, 2.27 Å from an atom of P."}, "E": {"energy, eV": 0.17, "form": "The guest is on a site of Mo, 0.02 Å from its centre. Empty site: Mo (5.6 Å from the guest)."}}, "hops": [{"from": "A", "to": "B", "in which": "an atom of Mo moves 1.66 Å", "top, eV": 3.82}, {"from": "B", "to": "A", "in which": "an atom of Mo moves 1.66 Å", "top, eV": 3.82}, {"from": "A", "to": "C", "in which": "the guest moves 1.67 Å", "top, eV": 3.12}, {"from": "C", "to": "A", "in which": "the guest moves 1.67 Å", "top, eV": 3.12}, {"from": "A", "to": "D", "in which": "an atom of Mo moves 1.71 Å", "top, eV": 3.9}, {"from": "D", "to": "E", "in which": "an atom of Mo moves 1.63 Å", "top, eV": 3.85}, {"from": "E", "to": "D", "in which": "an atom of Mo moves 1.63 Å", "top, eV": 3.85}, {"from": "D", "to": "A", "in which": "an atom of Mo moves 1.71 Å", "top, eV": 3.9}]}, "run_times": ["r²SCAN relaxation of the perfect supercell, in our DFT code (128 atoms): 72 s on 16 vCPUs (AMD EPYC).", "r²SCAN single points at the full cutoff, on the fine mesh with a search for lower electronic states, and on the coarse mesh, in our DFT code, 10 runs (127 to 128 atoms): 37 to 91 s each on one H100.", "single points in PBEsol, RPBE, optB86b-vdW, in our DFT code, 4 runs (127 to 128 atoms): 12 to 128 s each on one H100.", "relaxations of a reference crystal or molecule in each functional, in our DFT code, 8 runs (1 to 8 atoms): 12 to 364 s each on 8 vCPUs (AMD EPYC, AMD EPYC 9755, Intel Xeon, Intel Xeon Platinum 8488C).", "a search for forms and paths with the learned potential PET-OMat-S 1.0, which only proposes structures (127 atoms): 566 s on 8 vCPUs (Intel Xeon).", "a stretch of the search for the lowest path, which is many r²SCAN relaxations and elastic bands, in our DFT code, 2 runs (127 atoms): 293 to 955 s each on one H100.", "a search for forms and paths with the learned potential PET-MAD-S 1.6, which only proposes structures (127 atoms): 1,759 s on 8 vCPUs (AMD EPYC).", "a search for single sites' forms with the learned potential PET-OMat-S 1.0, which only proposes structures, 2 runs (127 to 128 atoms): 61 to 412 s each on 4 vCPUs (AMD EPYC).", "r²SCAN relaxations of one site, in our DFT code, 2 runs (127 to 128 atoms): 73 to 329 s each on 8 vCPUs (AMD EPYC, AMD EPYC 9755)."]}